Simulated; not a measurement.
{"formula": "K3AgS2", "space_group": "R-3c", "property": "Bader charges", "method": {"name": "r²SCAN+rVV10, with Bader's analysis of the density", "program": "our DFT code", "known_error": "In our tests on over 100 crystals, our DFT code's and VASP's mean charges of an element differed by 0.01 e in the median, and by about 0.3 e at most, in perchlorates, where our DFT code's match a calculation with all the electrons."}, "notes": ["A Bader charge is not an oxidation state: in a salt it's usually smaller, and in an alloy it also counts how the atoms share the space.", "Our own script averages the atoms' charges, and gives any maximum of the density on a bond between two like atoms of a non-metal or metalloid to those atoms.", "The remaining notes are on the crystal's structure and ground state.", "r²SCAN+rVV10 puts Cu's and Ag's filled d levels too high, so such a compound's gap is typically 0.6 to 1.1 eV too narrow, and can close."], "values": {"mean_charges_e": {"K": 0.79, "Ag": 0.07, "S": -1.23}, "mean_basin_volumes_Å3": {"K": 23.3, "Ag": 32.6, "S": 41.2}}, "structure": {"cell": {"a": 8.486, "c": 17.916}, "sites": [["K", "18e", 0.2776, 0, 0.25], ["Ag", "6b", 0, 0, 0], ["S", "12c", 0, 0, 0.1304]], "relaxed_in": "r²SCAN+rVV10", "starting_structure": "a calculated one, made by putting other elements into a structure from the Materials Project or the Crystallography Open Database and relaxing it with the learned potential PET-OMat"}, "ground_state": {"method": "r²SCAN+rVV10", "program": "our DFT code", "energy_above_hull_meV_per_atom": 0, "magnetic_order": "none"}, "run_times": {"this_property": ["Our DFT code, r²SCAN+rVV10 single point with Bader charges (12 atoms, 5×5×5 k-mesh): 39 s on 4 vCPUs (Intel Xeon)."]}}